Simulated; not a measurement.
{"material": "V₃Rh on InAlAs₂(001)", "family": "metallic compounds on III–V and II–VI semiconductors", "design": {"semiconductor": "InAlAs2", "face": "(001)", "contact": "V3Rh"}, "name": "V₃Rh on InAlAs₂(001)", "semiconductor": "InAlAs2", "semiconductor_face": "(001)", "contact": "V3Rh", "contact_structure": "relaxed from COD 1538188", "contact_space_group": "Pm-3n", "spin": "none, so any magnetic order is left out", "terminating_element": null, "segregated_element": null, "method": "Periodic cells of alternating semiconductor and contact, each with two interfaces and its own orientation of the contact, which takes the strain. The learned potential PET-MAD chose each cell's endings and arrangement. Our DFT code then relaxed all but the semiconductor's middle in r²SCAN (with that build's own PAW datasets, at 480 eV). That build's own runs of the bulk crystals set its energies and levels against tables of the crystals' lattices, energies of formation and HSE06 band edges. Those tables and the comparison with measurements were made beforehand, with older builds of our DFT code. A barrier joins r²SCAN's Fermi level to the bulk's HSE06 band edges through the electrostatic potential in that middle, with spin–orbit coupling in the valence edge. It and the interface energy are means of the cell's two interfaces. The interface energy is against the bulk semiconductor and the strained contact, whose strain energy is the learned potential's, at the chemical potentials given, which are in the middle of any range that is left free, and against the pure element for any added atoms. That with no reservoir has each cell at the potentials that favour it least, of those that the two crystals allow with the difference between the two mixed elements held as given. A relaxation has settled once its forces are under 0.12 eV/Å and the next step promises under 0.03 eV, or once they are under 0.35 eV/Å and two steps have gained under 0.03 eV.", "check_against_measurements": {"summary": "This method failed its comparison with measurements on such contacts. Against 47 published barriers of cleanly laid contacts on III–V crystals, nearly all pure metals and two on an antimony-covered face, it was 0.30 eV off (root mean square), and 0.19 eV too low on average. The difference between two contacts on one crystal was 0.22 eV off, which is worse than the 0.17 eV of predicting none, though the difference between two semiconductors under one metal did beat that. These compounds, the ordered alloys and interface energies are unchecked. So these values are this method's, and aren't known to be a real contact's.", "properties": {}}, "notes": ["with one cell, the barrier is that of the arrangement found, and another search could give a different one", "arsenic's chemical potential is against its layers as r²SCAN relaxed them, which lie much further apart than in grey arsenic", "every interface is clean and at 0 K; the search lets the outer 3 to 4 Å of each crystal mix, which for a reactive metal can take up most or all of the contact, as that may be only 11 Å thick", "the search is short and can miss the lowest arrangement, and the barriers have no image lowering or band bending", "the k-mesh is shifted to leave out the zone's centre, so states at a band's very edge aren't sampled; a negative barrier means that the Fermi level lies in the band, and its size is rough", "VASP supplied the band edges' small steps from the k-mesh to the true extrema, and the spin–orbit shift", "the two mixed elements' chemical potentials differ as the energies of formation of InAs and AlAs do, or as nearly as the contact allows", "InAlAs₂ is an ordered crystal, which stands for the alloy with equal parts"], "caution": "Some of these results are doubtful; see the notes after them.", "electron_barrier_eV": 0.65, "hole_barrier_eV": 0.71, "hse06_band_gap_eV": 1.36, "interface_energy_J_per_m2": 1.25, "interface_energy_with_no_reservoir_J_per_m2": 1.64, "values_are": "means over the cells", "cells_without_a_result": 0, "barrier_standard_error_eV": 0.14, "barrier_standard_error_is": "from the 0.14 eV by which such a contact's cells usually scatter", "chemical_potentials_against_the_elements_eV": {"In": -0.37, "Al": -0.85, "As": -0.37, "V": -0.24, "Rh": -0.73}, "cells": [{"contact_face": "(100)", "contact_strains_percent": [-2.1, -2.1], "area_angstrom2": 86.3, "formula": "Al19As45In20Rh23V61", "electron_barrier_eV": 0.65, "hole_barrier_eV": 0.71, "interface_energy_J_per_m2": 1.25, "rough_electron_barriers_at_the_semiconductors_upper_and_lower_faces_from_the_field_in_its_middle_eV": [0.71, 0.6], "k_mesh": [4, 4, 1], "largest_force_eV_per_angstrom": 0.118, "relaxation_settled": true, "thickest_mixed_layer_angstrom": 1.1, "contact_atoms": 84, "contact_atoms_over_3.6_angstrom_from_the_semiconductors": 49, "structure_from_the_learned_potential": {"lattice_angstrom": [[4.156, 8.311, 0.0], [-8.311, 4.156, 0.0], [0.284, -2.334, 36.914]], "species": ["V", "V", "V", "V", "Rh", "Rh", "Rh", "Rh", "V", "V", "V", "V", "V", "V", "V", "V", "V", "V", "V", "As", "As", "As", "As", "As", "Rh", "Rh", "In", "In", "In", "In", "In", "As", "As", "As", "As", "As", "Al", "Al", "Al", "Al", "Al", "As", "As", "As", "As", "As", "In", "In", "In", "In", "In", "As", "As", "As", "As", "As", "Al", "Al", "Al", "Al", "Al", "As", "As", "As", "As", "As", "In", "In", "In", "In", "In", "As", "As", "As", "As", "As", "Al", "Al", "Al", "Al", "Al", "As", "As", "As", "As", "As", "In", "In", "In", "In", "In", "As", "As", "As", "As", "As", "Al", "Al", "Al", "Al", "As", "Rh", "As", "As", "V", "V", "As", "As", "V", "V", "Rh", "V", "V", "V", "V", "V", "Rh", "V", "Rh", "Rh", "V", "V", "V", "V", "V", "V", "V", "V", "Rh", "Rh", "Rh", "Rh", "V", "V", "V", "V", "V", "V", "V", "V", "V", "V", "V", "V", "V", "V", "V", "V", "Rh", "Rh", "Rh", "Rh", "V", "V", "V", "V", "V", "V", "V", "V", "Rh", "Rh", "Rh", "Rh", "V", "V", "V", "V"], "cartesian_positions_angstrom": [[-4.182, 10.39, -15.049], [-0.026, 8.312, -15.095], [-6.255, 6.234, -15.013], [-2.101, 4.156, -14.978], [-5.299, 8.352, -13.953], [-7.217, 4.115, -13.96], [-1.158, 6.242, -13.915], [-3.051, 2.072, -13.927], [0.507, 4.219, -13.932], [-4.707, 4.098, -13.939], [2.537, 8.322, -13.881], [-2.585, 8.318, -13.873], [-0.475, 2.13, -13.743], [-3.721, 6.192, -13.74], [1.518, 6.361, -13.729], [-1.565, 10.27, -13.712], [-4.192, 10.393, -12.751], [-6.255, 6.23, -12.557], [-2.097, 4.151, -12.535], [-0.017, 8.313, -12.523], [-0.009, 0.307, -11.795], [-4.208, 8.013, -11.782], [-4.416, 4.736, -11.601], [0.223, 3.577, -11.593], [-0.011, 5.976, -11.528], [-4.155, 2.34, -11.522], [-2.409, 10.439, -10.523], [2.38, 6.183, -10.478], [-2.368, 6.265, -10.373], [-1.805, 2.059, -10.336], [-6.233, 6.242, -9.818], [-0.042, 10.404, -8.866], [0.024, 6.226, -8.861], [-4.147, 10.397, -8.526], [-4.076, 6.279, -8.376], [-0.068, 2.042, -8.368], [-4.13, 4.071, -7.293], [-4.114, 8.372, -7.121], [-0.034, -0.049, -7.115], [-0.021, 4.251, -7.287], [-0.0, 8.318, -7.48], [-6.201, 4.136, -5.9], [-6.257, 8.332, -5.902], [1.984, 8.3, -5.924], [-2.077, 4.156, -5.911], [-1.98, 8.324, -5.922], [-2.078, 10.389, -4.298], [-6.233, 6.233, -4.298], [2.078, 6.233, -4.298], [-2.078, 2.078, -4.298], [-2.078, 6.233, -4.298], [-4.156, 2.078, -2.695], [-4.156, 6.233, -2.695], [-4.156, 10.389, -2.695], [0.0, 2.078, -2.695], [-0.0, 6.233, -2.695], [-4.156, 4.156, -1.348], [-4.156, 8.311, -1.348], [0.0, 0.0, -1.348], [0.0, 4.156, -1.348], [0.0, 8.311, -1.348], [-6.233, 4.156, 0.0], [-6.233, 8.311, 0.0], [2.078, 8.311, 0.0], [-2.078, 4.156, 0.0], [-2.078, 8.311, 0.0], [-2.078, 10.389, 1.603], [-6.233, 6.233, 1.603], [2.078, 6.233, 1.603], [-2.078, 2.078, 1.603], [-2.078, 6.233, 1.603], [-4.156, 2.078, 3.206], [-4.156, 6.233, 3.206], [-4.156, 10.389, 3.206], [0.0, 2.078, 3.206], [-0.0, 6.233, 3.206], [-4.156, 4.156, 4.554], [-4.156, 8.311, 4.554], [0.0, 0.0, 4.554], [0.0, 4.156, 4.554], [0.0, 8.311, 4.554], [-6.232, 4.103, 5.885], [-6.253, 8.341, 5.918], [2.078, 8.312, 5.906], [-2.068, 4.09, 5.942], [-2.074, 8.307, 5.88], [-2.083, 6.223, 7.46], [-6.383, 6.199, 7.431], [-2.079, 10.349, 7.527], [2.157, 6.266, 7.557], [-2.14, 2.008, 7.603], [-4.238, 6.159, 8.958], [-0.036, 6.675, 9.098], [-4.086, 10.599, 9.144], [-0.016, 1.992, 9.254], [-4.188, 2.061, 9.286], [-0.09, 4.356, 9.744], [-4.29, 8.365, 9.973], [-4.21, 4.226, 10.468], [0.13, 8.62, 11.108], [1.916, 4.344, 11.218], [-6.921, 6.078, 11.424], [2.519, 7.645, 11.379], [-1.888, 4.428, 11.47], [0.214, 6.025, 12.029], [-1.67, 1.821, 12.225], [-3.307, 7.958, 12.181], [-5.979, 3.825, 12.195], [2.801, 5.932, 13.323], [-3.474, 3.863, 13.412], [-4.935, 6.037, 13.408], [3.947, 8.025, 13.434], [-1.213, 8.03, 13.484], [-2.304, 6.006, 13.469], [-0.278, 10.209, 13.497], [0.744, 1.77, 13.614], [-2.873, 10.114, 13.444], [1.767, 3.874, 13.589], [1.273, 8.126, 13.477], [-0.753, 3.884, 13.558], [0.292, 5.987, 14.572], [-1.824, 1.804, 14.596], [-3.92, 8.044, 14.636], [-5.968, 3.956, 14.702], [-1.827, 9.621, 15.832], [2.322, 7.527, 15.767], [-3.888, 5.464, 15.825], [0.259, 3.381, 15.919], [-1.806, 7.015, 15.859], [2.345, 4.954, 15.861], [-3.887, 2.866, 15.869], [0.228, 0.764, 15.919], [-3.894, 10.647, 15.801], [0.252, 8.577, 15.881], [-5.956, 6.481, 15.877], [-1.809, 4.419, 15.845], [-3.89, 8.052, 17.041], [0.263, 5.98, 17.05], [-5.969, 3.897, 17.081], [-1.83, 1.819, 17.034], [-0.247, 10.143, 18.267], [3.89, 8.056, 18.265], [-2.338, 5.992, 18.259], [1.826, 3.912, 18.252], [-1.299, 8.057, 18.252], [2.862, 5.974, 18.254], [-3.374, 3.899, 18.258], [0.766, 1.817, 18.283], [-2.861, 10.133, 18.238], [1.311, 8.057, 18.24], [-4.928, 5.978, 18.25], [-0.792, 3.898, 18.264], [-3.894, 8.056, 19.46], [0.26, 5.978, 19.439], [-5.973, 3.899, 19.46], [-1.818, 1.822, 19.509], [-1.805, 9.602, 20.622], [2.366, 7.53, 20.627], [-3.915, 5.465, 20.672], [0.24, 3.407, 20.657], [-1.818, 7.029, 20.664], [2.338, 4.933, 20.659], [-3.893, 2.874, 20.675], [0.258, 0.774, 20.682], [-3.872, 10.648, 20.665], [0.284, 8.551, 20.645], [-5.984, 6.511, 20.627], [-1.845, 4.428, 20.64]]}, "structure_relaxed_in_r2scan": {"lattice_angstrom": [[4.156, 8.311, 0.0], [-8.311, 4.156, 0.0], [0.282, -2.328, 36.912]], "species": ["V", "V", "V", "V", "Rh", "Rh", "Rh", "Rh", "V", "V", "V", "V", "V", "V", "V", "V", "V", "V", "V", "As", "As", "As", "As", "As", "Rh", "Rh", "In", "In", "In", "In", "In", "As", "As", "As", "As", "As", "Al", "Al", "Al", "Al", "Al", "As", "As", "As", "As", "As", "In", "In", "In", "In", "In", "As", "As", "As", "As", "As", "Al", "Al", "Al", "Al", "Al", "As", "As", "As", "As", "As", "In", "In", "In", "In", "In", "As", "As", "As", "As", "As", "Al", "Al", "Al", "Al", "Al", "As", "As", "As", "As", "As", "In", "In", "In", "In", "In", "As", "As", "As", "As", "As", "Al", "Al", "Al", "Al", "As", "Rh", "As", "As", "V", "V", "As", "As", "V", "V", "Rh", "V", "V", "V", "V", "V", "Rh", "V", "Rh", "Rh", "V", "V", "V", "V", "V", "V", "V", "V", "Rh", "Rh", "Rh", "Rh", "V", "V", "V", "V", "V", "V", "V", "V", "V", "V", "V", "V", "V", "V", "V", "V", "Rh", "Rh", "Rh", "Rh", "V", "V", "V", "V", "V", "V", "V", "V", "Rh", "Rh", "Rh", "Rh", "V", "V", "V", "V"], "cartesian_positions_angstrom": [[-4.173, 10.392, -15.068], [-0.016, 8.314, -15.158], [-6.251, 6.234, -15.012], [-2.094, 4.156, -14.969], [-5.269, 8.34, -13.955], [-7.232, 4.129, -13.954], [-1.128, 6.242, -13.894], [-3.062, 2.071, -13.896], [0.542, 4.228, -13.907], [-4.732, 4.085, -13.916], [2.559, 8.33, -13.798], [-2.593, 8.294, -13.799], [-0.474, 2.122, -13.76], [-3.718, 6.19, -13.763], [1.537, 6.339, -13.734], [-1.573, 10.281, -13.736], [-4.176, 10.392, -12.752], [-6.249, 6.233, -12.581], [-2.094, 4.156, -12.634], [-0.017, 8.312, -12.596], [0.068, 0.288, -11.742], [-4.266, 8.025, -11.741], [-4.37, 4.728, -11.607], [0.182, 3.579, -11.602], [0.005, 5.987, -11.491], [-4.18, 2.321, -11.487], [-2.42, 10.454, -10.506], [2.395, 6.17, -10.49], [-2.364, 6.308, -10.431], [-1.814, 2.004, -10.411], [-6.238, 6.236, -9.835], [-0.073, 10.395, -8.848], [0.055, 6.228, -8.848], [-4.159, 10.391, -8.518], [-4.059, 6.273, -8.398], [-0.102, 2.041, -8.392], [-4.128, 4.065, -7.3], [-4.123, 8.352, -7.115], [-0.034, -0.04, -7.112], [-0.031, 4.249, -7.298], [-0.002, 8.312, -7.471], [-6.198, 4.144, -5.9], [-6.27, 8.324, -5.901], [1.982, 8.3, -5.913], [-2.08, 4.156, -5.906], [-1.986, 8.323, -5.912], [-2.078, 10.389, -4.298], [-6.233, 6.233, -4.298], [2.078, 6.233, -4.298], [-2.078, 2.078, -4.298], [-2.078, 6.233, -4.298], [-4.156, 2.078, -2.695], [-4.156, 6.233, -2.695], [-4.156, 10.389, -2.695], [0.0, 2.078, -2.695], [0.0, 6.233, -2.695], [-4.156, 4.156, -1.348], [-4.156, 8.311, -1.348], [0.0, 0.0, -1.348], [0.0, 4.156, -1.348], [0.0, 8.311, -1.348], [-6.233, 4.156, 0.0], [-6.233, 8.311, 0.0], [2.078, 8.311, 0.0], [-2.078, 4.156, 0.0], [-2.078, 8.311, 0.0], [-2.078, 10.389, 1.603], [-6.233, 6.233, 1.603], [2.078, 6.233, 1.603], [-2.078, 2.078, 1.603], [-2.078, 6.233, 1.603], [-4.156, 2.078, 3.206], [-4.156, 6.233, 3.206], [-4.156, 10.389, 3.206], [0.0, 2.078, 3.206], [0.0, 6.233, 3.206], [-4.156, 4.156, 4.554], [-4.156, 8.311, 4.554], [0.0, 0.0, 4.554], [0.0, 4.156, 4.554], [0.0, 8.311, 4.554], [-6.23, 4.104, 5.88], [-6.248, 8.342, 5.919], [2.079, 8.302, 5.898], [-2.067, 4.1, 5.942], [-2.077, 8.302, 5.874], [-2.094, 6.234, 7.474], [-6.358, 6.199, 7.43], [-2.074, 10.345, 7.517], [2.169, 6.269, 7.569], [-2.113, 2.002, 7.581], [-4.24, 6.165, 8.988], [-0.036, 6.701, 9.099], [-4.069, 10.612, 9.149], [0.003, 2.004, 9.213], [-4.168, 2.04, 9.236], [-0.113, 4.364, 9.694], [-4.319, 8.386, 9.989], [-4.175, 4.169, 10.441], [0.095, 8.648, 11.114], [1.852, 4.295, 11.194], [-6.921, 6.009, 11.434], [2.514, 7.644, 11.37], [-1.884, 4.44, 11.434], [0.184, 6.034, 11.983], [-1.741, 1.841, 12.29], [-3.374, 7.973, 12.21], [-5.898, 3.836, 12.22], [2.83, 5.951, 13.348], [-3.442, 3.878, 13.401], [-4.922, 6.068, 13.419], [3.96, 8.041, 13.415], [-1.212, 8.022, 13.44], [-2.292, 6.006, 13.444], [-0.252, 10.169, 13.46], [0.759, 1.794, 13.603], [-2.857, 10.129, 13.529], [1.792, 3.893, 13.59], [1.293, 8.089, 13.5], [-0.746, 3.916, 13.558], [0.302, 5.992, 14.567], [-1.807, 1.823, 14.607], [-3.918, 8.084, 14.644], [-5.967, 3.936, 14.708], [-1.816, 9.618, 15.87], [2.325, 7.543, 15.787], [-3.884, 5.472, 15.821], [0.256, 3.393, 15.92], [-1.81, 7.031, 15.844], [2.351, 4.956, 15.866], [-3.89, 2.869, 15.837], [0.241, 0.775, 15.902], [-3.879, 10.656, 15.834], [0.254, 8.586, 15.878], [-5.944, 6.484, 15.888], [-1.805, 4.43, 15.841], [-3.894, 8.068, 17.055], [0.27, 5.992, 17.038], [-5.971, 3.908, 17.101], [-1.827, 1.831, 17.036], [-0.242, 10.151, 18.262], [3.891, 8.073, 18.262], [-2.333, 5.997, 18.26], [1.835, 3.92, 18.27], [-1.301, 8.053, 18.267], [2.861, 5.98, 18.276], [-3.372, 3.899, 18.249], [0.766, 1.815, 18.286], [-2.852, 10.143, 18.26], [1.305, 8.062, 18.258], [-4.927, 5.981, 18.261], [-0.779, 3.907, 18.269], [-3.888, 8.065, 19.446], [0.26, 5.981, 19.408], [-5.97, 3.902, 19.465], [-1.818, 1.832, 19.511], [-1.802, 9.602, 20.645], [2.356, 7.545, 20.669], [-3.911, 5.479, 20.689], [0.235, 3.413, 20.679], [-1.815, 7.014, 20.672], [2.342, 4.956, 20.674], [-3.888, 2.869, 20.68], [0.26, 0.791, 20.685], [-3.872, 10.646, 20.694], [0.292, 8.557, 20.668], [-5.977, 6.522, 20.648], [-1.835, 4.426, 20.67]]}}], "notes_on_the_results": {"notes": ["in cell 1 the two interfaces together are rich in the semiconductor's anions, as the search could choose among a face's endings and add atoms; a real contact with fewer to draw on could have another barrier", "the search could add or remove atoms at the chemical potentials given, as if from a reservoir, and the interface energy includes what that gained; had the two crystals been their only source, with pure elements left over or the alloy's proportions shifted, the same cells would give 1.64 J/m², or less if those elements reacted in turn", "along (001) this ordered alloy is a stack of pure planes, and the search tried only three of each face's four endings, so which parent compound's layer meets the contact, and a surplus of up to a plane, may come from that limit or from only a slight preference"]}, "run_times": ["structure search with the learned potential PET-MAD (168 atoms): 726 s on 16 vCPUs (Intel Xeon).", "r²SCAN relaxation of a contact's cell in our DFT code (168 atoms): 213 s on 32 vCPUs (AMD EPYC).", "r²SCAN single point of a contact's cell in our DFT code (168 atoms): 239 s on 32 vCPUs (AMD EPYC).", "r²SCAN single point of the bulk semiconductor in our DFT code (4 atoms): 5 s on 16 vCPUs (AMD EPYC).", "r²SCAN single points of the bulk references in our DFT code, 6 runs (1 to 8 atoms): 3 to 9 s each on 8 vCPUs (AMD EPYC, Intel Xeon).", "r²SCAN single points of the bulk references in our DFT code (1 atoms): 5 s on 16 vCPUs (AMD EPYC)."]}